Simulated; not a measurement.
{"material": "amorphous Si₀.₆Zr₀.₄O₂ on 4H-SiC", "family": "amorphous insulators on GaN and silicon carbide", "design": {"channel": "4H-SiC", "host": "Si", "guest": "Zr", "share": 0.4, "nitrogen": 0}, "what": "one periodic stack of amorphous Si₀.₆Zr₀.₄O₂ and 4H-SiC(0001), with two interfaces", "formula": "Zr14C120H24O82Si141", "method": "Quenched from the melt with the learned potential PET-MAD, and partly relaxed in r²SCAN with the channel's inner planes held. The barriers use this stack's line-up, HSE06 edges for the channel, and dielectric-dependent PBE0 edges for the vibrating glass. The channel is two mirrored halves, whose backs are capped with hydrogen and face each other across a gap.", "check_against_measurements": {"summary": "Barriers for holes were compared with 18 photoemission values from three groups, mostly of simple oxides on GaN. A change of insulator within one group's values was 0.63 eV off, against 1.03 eV for predicting no change, but among the metal oxides alone it was hardly better than predicting no change. Barriers for electrons failed the same check (1.6 eV off, no better than no change), and oxynitrides, the interface's own dipole and the other properties are unchecked.", "properties": {"barrier for holes": {"bar": "missed, with an error in a change of 0.63 eV, where 0.5 was allowed and predicting no change gives 1.03", "least_change_taken_as_resolved": "0.65 eV"}}, "failed": {"barrier for electrons": "an error in a change of 1.63 eV, against a bar of 0.50 and 1.60 for predicting no change"}}, "known_limit": "Against 12 measured cases on GaN and SiC, ten of this method's conduction edges were within about 0.8 eV, as often high as low. MgO's was about 3 eV too low, and that of an oxide of Al and Ti 1.5 eV too high. So a change in the barrier for electrons between insulators was no better than predicting none.", "caveats": ["By our own rule, a cell is partly crystallised if its cations' strongest Bragg peak is over half a perfect crystal's. Glassy ones have 0.15 to 0.4 of it, and some lie between.", "The hybrid's gaps of these glasses can miss those of real films by about 2 eV either way. Silica's is 9.9 eV against a measured 8.9 (Afanas'ev and Stesmans, 2000), and MgO's barriers on GaN are 2.3 eV for holes and 0.1 for electrons, against a measured 1.2 and 2.8 (Supardan and colleagues, 2019)."], "against_photoemission": "This very pair wasn't compared. In the check's SiO₂ on 4H-SiC, the insulator's conduction edge over the channel's valence edge is 0.13 eV above one group's measured value, and the barrier for holes is 0.88 eV above one group's measured value. This design may miss by another amount.", "quench_ps": 13.8, "partly_crystallised": false, "strongest_bragg_peak_of_the_cations": 0.238, "barriers_ev": {"electrons": 2.639, "holes": 1.965}, "r2scan_gap_at_one_k_point_ev": 2.971, "largest_force_left_ev_angstrom": 0.032, "structure_from_learned_potential": {"lattice_angstrom": [[9.228, 5.328, 0.0], [-9.228, 5.328, 0.0], [0.0, 0.0, 47.408]], "sites_fractional": [["Si", 0.9951, 0.5001, 0.5803], ["Si", 0.1601, 0.8381, 0.5817], ["Si", 0.0002, 0.01, 0.5765], ["Si", 0.1718, 0.3325, 0.5794], ["Si", 0.3361, 0.6718, 0.5802], ["Si", 0.3396, 0.1712, 0.5765], ["Si", 0.4997, 0.4992, 0.5767], ["Si", 0.6708, 0.8304, 0.5783], ["Si", 0.5057, 0.0043, 0.5787], ["Si", 0.6671, 0.3372, 0.5741], ["Si", 0.8284, 0.665, 0.5768], ["Si", 0.8322, 0.1666, 0.5771], ["C", 0.1654, 0.6703, 0.568], ["C", 0.3337, 0.9987, 0.5667], ["C", 0.1719, 0.1696, 0.5638], ["C", 0.3329, 0.503, 0.566], ["C", 0.504, 0.8362, 0.566], ["C", 0.5005, 0.3357, 0.5621], ["C", 0.6645, 0.6654, 0.5636], ["C", 0.8304, 1.0, 0.5639], ["C", 0.6673, 0.1688, 0.5638], ["C", 0.8351, 0.503, 0.5636], ["C", 0.9969, 0.8367, 0.5659], ["C", 0.0028, 0.3347, 0.5666], ["Si", 0.1663, 0.6676, 0.5264], ["Si", 0.3329, 0.9988, 0.5256], ["Si", 0.1678, 0.1676, 0.5245], ["Si", 0.3327, 0.5005, 0.5255], ["Si", 0.5008, 0.8338, 0.5255], ["Si", 0.4997, 0.3338, 0.5236], ["Si", 0.6661, 0.6664, 0.5244], ["Si", 0.8323, 0.9996, 0.5245], ["Si", 0.6664, 0.1663, 0.5243], ["Si", 0.8341, 0.5008, 0.5244], ["Si", 0.9999, 0.8339, 0.5254], ["Si", 0.001, 0.334, 0.5257], ["C", 0.1667, 0.5, 0.5118], ["C", 0.3333, 0.8333, 0.5118], ["C", 0.1667, 1.0, 0.5118], ["C", 0.3333, 0.3333, 0.5118], ["C", 0.5, 0.6667, 0.5118], ["C", 0.5, 0.1667, 0.5118], ["C", 0.6667, 0.5, 0.5118], ["C", 0.8333, 0.8333, 0.5118], ["C", 0.6667, 1.0, 0.5118], ["C", 0.8333, 0.3333, 0.5118], ["C", 0.0, 0.6667, 0.5118], ["C", 0.0, 0.1667, 0.5118], ["Si", 0.1667, 0.5, 0.4718], ["Si", 0.3333, 0.8333, 0.4718], ["Si", 0.1667, 1.0, 0.4718], ["Si", 0.3333, 0.3333, 0.4718], ["Si", 0.5, 0.6667, 0.4718], ["Si", 0.5, 0.1667, 0.4718], ["Si", 0.6667, 0.5, 0.4718], ["Si", 0.8333, 0.8333, 0.4718], ["Si", 0.6667, 1.0, 0.4718], ["Si", 0.8333, 0.3333, 0.4718], ["Si", 0.0, 0.6667, 0.4718], ["Si", 0.0, 0.1667, 0.4718], ["C", 0.1667, 0.6667, 0.4585], ["C", 0.3333, 0.0, 0.4585], ["C", 0.1667, 0.1667, 0.4585], ["C", 0.3333, 0.5, 0.4585], ["C", 0.5, 0.8333, 0.4585], ["C", 0.5, 0.3333, 0.4585], ["C", 0.6667, 0.6667, 0.4585], ["C", 0.8333, 0.0, 0.4585], ["C", 0.6667, 0.1667, 0.4585], ["C", 0.8333, 0.5, 0.4585], ["C", 0.0, 0.8333, 0.4585], ["C", 0.0, 0.3333, 0.4585], ["Si", 0.1667, 0.6667, 0.4187], ["Si", 0.3333, 0.0, 0.4187], ["Si", 0.1667, 0.1667, 0.4187], ["Si", 0.3333, 0.5, 0.4187], ["Si", 0.5, 0.8333, 0.4187], ["Si", 0.5, 0.3333, 0.4187], ["Si", 0.6667, 0.6667, 0.4187], ["Si", 0.8333, 0.0, 0.4187], ["Si", 0.6667, 0.1667, 0.4187], ["Si", 0.8333, 0.5, 0.4187], ["Si", 0.0, 0.8333, 0.4187], ["Si", 0.0, 0.3333, 0.4187], ["C", 1.0, 0.5, 0.4056], ["C", 0.1667, 0.8333, 0.4056], ["C", 0.0, 0.0, 0.4056], ["C", 0.1667, 0.3333, 0.4056], ["C", 0.3333, 0.6667, 0.4056], ["C", 0.3333, 0.1667, 0.4056], ["C", 0.5, 0.5, 0.4056], ["C", 0.6667, 0.8333, 0.4056], ["C", 0.5, 1.0, 0.4056], ["C", 0.6667, 0.3333, 0.4056], ["C", 0.8333, 0.6667, 0.4056], ["C", 0.8333, 0.1667, 0.4056], ["Si", 1.0, 0.5, 0.3656], ["Si", 0.1667, 0.8333, 0.3656], ["Si", 0.0, 0.0, 0.3656], ["Si", 0.1667, 0.3333, 0.3656], ["Si", 0.3333, 0.6667, 0.3656], ["Si", 0.3333, 0.1667, 0.3656], ["Si", 0.5, 0.5, 0.3656], ["Si", 0.6667, 0.8333, 0.3656], ["Si", 0.5, 1.0, 0.3656], ["Si", 0.6667, 0.3333, 0.3656], ["Si", 0.8333, 0.6667, 0.3656], ["Si", 0.8333, 0.1667, 0.3656], ["C", 0.1667, 0.6667, 0.3523], ["C", 0.3333, 0.0, 0.3523], ["C", 0.1667, 0.1667, 0.3523], ["C", 0.3333, 0.5, 0.3523], ["C", 0.5, 0.8333, 0.3523], ["C", 0.5, 0.3333, 0.3523], ["C", 0.6667, 0.6667, 0.3523], ["C", 0.8333, 0.0, 0.3523], ["C", 0.6667, 0.1667, 0.3523], ["C", 0.8333, 0.5, 0.3523], ["C", 0.0, 0.8333, 0.3523], ["C", 0.0, 0.3333, 0.3523], ["H", 0.1667, 0.6667, 0.3297], ["H", 0.3333, 0.0, 0.3297], ["H", 0.1667, 0.1667, 0.3297], ["H", 0.3333, 0.5, 0.3297], ["H", 0.5, 0.8333, 0.3297], ["H", 0.5, 0.3333, 0.3297], ["H", 0.6667, 0.6667, 0.3297], ["H", 0.8333, 0.0, 0.3297], ["H", 0.6667, 0.1667, 0.3297], ["H", 0.8333, 0.5, 0.3297], ["H", 0.0, 0.8333, 0.3297], ["H", 0.0, 0.3333, 0.3297], ["Si", 0.9995, 0.5079, 0.0015], ["Si", 0.1702, 0.8416, 0.001], ["Si", 0.0008, 0.0002, 0.0005], ["Si", 0.1647, 0.3374, 0.9996], ["Si", 0.3297, 0.672, 0.9988], ["Si", 0.3324, 0.1689, 0.0015], ["Si", 0.4928, 0.4969, 0.998], ["Si", 0.6623, 0.8288, 0.9994], ["Si", 0.5079, 0.0061, 0.9991], ["Si", 0.6661, 0.338, 0.0], ["Si", 0.8319, 0.667, 0.0009], ["Si", 0.8398, 0.1783, 0.999], ["C", 0.1674, 0.674, 0.0138], ["C", 0.3387, 0.0049, 0.0132], ["C", 0.1653, 0.1702, 0.0135], ["C", 0.3311, 0.5039, 0.012], ["C", 0.4997, 0.8356, 0.0125], ["C", 0.498, 0.335, 0.0131], ["C", 0.6624, 0.6636, 0.0128], ["C", 0.8324, 0.0025, 0.0109], ["C", 0.671, 0.1723, 0.0126], ["C", 0.831, 0.5015, 0.0142], ["C", 0.0004, 0.835, 0.0139], ["C", 0.0024, 0.3399, 0.0137], ["Si", 0.1671, 0.6682, 0.0533], ["Si", 0.3347, 0.0007, 0.0532], ["Si", 0.1664, 0.1676, 0.0533], ["Si", 0.333, 0.5009, 0.0525], ["Si", 0.4997, 0.8335, 0.0526], ["Si", 0.4998, 0.3339, 0.0531], ["Si", 0.6652, 0.6655, 0.0528], ["Si", 0.8329, 0.0004, 0.0524], ["Si", 0.6676, 0.1677, 0.0528], ["Si", 0.8326, 0.5, 0.0535], ["Si", 0.0001, 0.8333, 0.0535], ["Si", 0.0006, 0.3343, 0.0533], ["C", 0.1667, 0.5, 0.0663], ["C", 0.3333, 0.8333, 0.0663], ["C", 0.1667, 1.0, 0.0663], ["C", 0.3333, 0.3333, 0.0663], ["C", 0.5, 0.6667, 0.0663], ["C", 0.5, 0.1667, 0.0663], ["C", 0.6667, 0.5, 0.0663], ["C", 0.8333, 0.8333, 0.0663], ["C", 0.6667, 1.0, 0.0663], ["C", 0.8333, 0.3333, 0.0663], ["C", 0.0, 0.6667, 0.0663], ["C", 0.0, 0.1667, 0.0663], ["Si", 0.1667, 0.5, 0.1062], ["Si", 0.3333, 0.8333, 0.1062], ["Si", 0.1667, 1.0, 0.1062], ["Si", 0.3333, 0.3333, 0.1062], ["Si", 0.5, 0.6667, 0.1062], ["Si", 0.5, 0.1667, 0.1062], ["Si", 0.6667, 0.5, 0.1062], ["Si", 0.8333, 0.8333, 0.1062], ["Si", 0.6667, 1.0, 0.1062], ["Si", 0.8333, 0.3333, 0.1062], ["Si", 0.0, 0.6667, 0.1062], ["Si", 0.0, 0.1667, 0.1062], ["C", 0.1667, 0.6667, 0.1195], ["C", 0.3333, 0.0, 0.1195], ["C", 0.1667, 0.1667, 0.1195], ["C", 0.3333, 0.5, 0.1195], ["C", 0.5, 0.8333, 0.1195], ["C", 0.5, 0.3333, 0.1195], ["C", 0.6667, 0.6667, 0.1195], ["C", 0.8333, 0.0, 0.1195], ["C", 0.6667, 0.1667, 0.1195], ["C", 0.8333, 0.5, 0.1195], ["C", 0.0, 0.8333, 0.1195], ["C", 0.0, 0.3333, 0.1195], ["Si", 0.1667, 0.6667, 0.1593], ["Si", 0.3333, 0.0, 0.1593], ["Si", 0.1667, 0.1667, 0.1593], ["Si", 0.3333, 0.5, 0.1593], ["Si", 0.5, 0.8333, 0.1593], ["Si", 0.5, 0.3333, 0.1593], ["Si", 0.6667, 0.6667, 0.1593], ["Si", 0.8333, 0.0, 0.1593], ["Si", 0.6667, 0.1667, 0.1593], ["Si", 0.8333, 0.5, 0.1593], ["Si", 0.0, 0.8333, 0.1593], ["Si", 0.0, 0.3333, 0.1593], ["C", 1.0, 0.5, 0.1725], ["C", 0.1667, 0.8333, 0.1725], ["C", 0.0, 0.0, 0.1725], ["C", 0.1667, 0.3333, 0.1725], ["C", 0.3333, 0.6667, 0.1725], ["C", 0.3333, 0.1667, 0.1725], ["C", 0.5, 0.5, 0.1725], ["C", 0.6667, 0.8333, 0.1725], ["C", 0.5, 1.0, 0.1725], ["C", 0.6667, 0.3333, 0.1725], ["C", 0.8333, 0.6667, 0.1725], ["C", 0.8333, 0.1667, 0.1725], ["Si", 1.0, 0.5, 0.2124], ["Si", 0.1667, 0.8333, 0.2124], ["Si", 0.0, 0.0, 0.2124], ["Si", 0.1667, 0.3333, 0.2124], ["Si", 0.3333, 0.6667, 0.2124], ["Si", 0.3333, 0.1667, 0.2124], ["Si", 0.5, 0.5, 0.2124], ["Si", 0.6667, 0.8333, 0.2124], ["Si", 0.5, 1.0, 0.2124], ["Si", 0.6667, 0.3333, 0.2124], ["Si", 0.8333, 0.6667, 0.2124], ["Si", 0.8333, 0.1667, 0.2124], ["C", 0.1667, 0.6667, 0.2257], ["C", 0.3333, 0.0, 0.2257], ["C", 0.1667, 0.1667, 0.2257], ["C", 0.3333, 0.5, 0.2257], ["C", 0.5, 0.8333, 0.2257], ["C", 0.5, 0.3333, 0.2257], ["C", 0.6667, 0.6667, 0.2257], ["C", 0.8333, 0.0, 0.2257], ["C", 0.6667, 0.1667, 0.2257], ["C", 0.8333, 0.5, 0.2257], ["C", 0.0, 0.8333, 0.2257], ["C", 0.0, 0.3333, 0.2257], ["H", 0.1667, 0.6667, 0.2483], ["H", 0.3333, 0.0, 0.2483], ["H", 0.1667, 0.1667, 0.2483], ["H", 0.3333, 0.5, 0.2483], ["H", 0.5, 0.8333, 0.2483], ["H", 0.5, 0.3333, 0.2483], ["H", 0.6667, 0.6667, 0.2483], ["H", 0.8333, 0.0, 0.2483], ["H", 0.6667, 0.1667, 0.2483], ["H", 0.8333, 0.5, 0.2483], ["H", 0.0, 0.8333, 0.2483], ["H", 0.0, 0.3333, 0.2483], ["Zr", 0.3297, 0.3322, 0.7252], ["O", 0.5482, 0.7046, 0.9096], ["O", 0.4755, 0.8665, 0.8691], ["O", 0.5036, 0.479, 0.6111], ["Si", 0.6128, 0.3104, 0.7485], ["Zr", 0.7664, 0.0161, 0.802], ["O", 0.266, 0.8123, 0.8156], ["O", 0.309, 0.6796, 0.9648], ["Zr", 0.8117, 0.5648, 0.7937], ["O", 0.3695, 0.195, 0.6106], ["O", 0.9892, 0.1642, 0.9215], ["O", 0.7129, 0.4805, 0.7573], ["O", 0.4937, 0.5013, 0.7077], ["O", 0.6951, 0.397, 0.8166], ["Si", 0.3456, 0.8581, 0.8877], ["O", 0.2, 0.0577, 0.7997], ["O", 0.9494, 0.5239, 0.6762], ["O", 0.9142, 0.2034, 0.7062], ["O", 0.9979, 0.0514, 0.6092], ["Si", 0.6545, 0.3473, 0.9319], ["O", 0.1649, 0.5679, 0.8463], ["O", 0.021, 0.7389, 0.9242], ["O", 0.889, 0.6856, 0.7107], ["O", 0.4422, 0.7388, 0.7413], ["O", 0.4662, 0.5711, 0.7963], ["O", 0.6803, 0.2907, 0.7193], ["O", 0.6984, 0.8163, 0.7184], ["Si", 0.7612, 0.7346, 0.6369], ["O", 0.9194, 0.8686, 0.6456], ["Si", 0.5769, 0.0394, 0.9317], ["Zr", 0.1456, 0.6572, 0.9392], ["O", 0.4189, 0.9545, 0.9165], ["O", 0.6469, 0.9933, 0.6585], ["O", 0.6453, 0.8023, 0.9656], ["Zr", 0.2816, 0.9903, 0.831], ["O", 0.2307, 0.3244, 0.8077], ["O", 0.815, 0.1577, 0.6115], ["Si", 0.0046, 0.2852, 0.9428], ["O", 0.2771, 0.4317, 0.7549], ["O", 0.7483, 0.7025, 0.8043], ["O", 0.5891, 0.9895, 0.7168], ["O", 0.6596, 0.3447, 0.9661], ["O", 0.832, 0.6657, 0.967], ["O", 0.6318, 0.7212, 0.6599], ["Si", 0.0694, 0.2472, 0.6925], ["Si", 0.507, 0.3373, 0.6246], ["O", 0.2824, 0.3953, 0.9], ["O", 0.9723, 0.0919, 0.8063], ["Si", 0.1021, 0.1659, 0.6333], ["O", 0.254, 0.916, 0.8714], ["O", 0.7692, 0.5096, 0.9211], ["O", 0.5015, 0.3137, 0.919], ["O", 0.652, 0.3382, 0.6086], ["O", 0.3723, 0.7176, 0.6795], ["O", 0.7405, 0.1709, 0.8169], ["Si", 0.2955, 0.4698, 0.7885], ["O", 0.0206, 0.9929, 0.9662], ["Zr", 0.4932, 0.7846, 0.647], ["Zr", 0.6935, 0.6528, 0.6989], ["Zr", 0.3386, 0.3243, 0.9329], ["O", 0.2137, 0.5605, 0.7927], ["Zr", 0.6188, 0.8019, 0.8711], ["O", 0.0009, 0.5238, 0.9678], ["O", 0.0351, 0.2133, 0.6588], ["O", 0.4821, 0.1345, 0.8256], ["O", 0.187, 0.082, 0.9203], ["O", 0.6823, 0.8113, 0.6129], ["O", 0.6217, 0.8377, 0.8229], ["O", 0.5677, 0.6193, 0.8499], ["O", 0.9621, 0.4936, 0.6137], ["Zr", 0.8131, 0.466, 0.6442], ["Si", 0.0158, 0.6758, 0.6941], ["O", 0.8309, 0.9486, 0.8715], ["Zr", 0.1583, 0.4642, 0.8818], ["Si", 0.6045, 0.8719, 0.736], ["Si", 0.1627, 0.6384, 0.8159], ["O", 0.8055, 0.6493, 0.6112], ["O", 0.1889, 0.4171, 0.6994], ["Si", 0.0863, 0.9001, 0.6455], ["O", 0.8665, 0.2122, 0.9647], ["O", 0.1041, 0.8111, 0.6712], ["Si", 0.8551, 0.6756, 0.9332], ["O", 0.1533, 0.171, 0.7064], ["O", 0.3084, 0.1523, 0.9665], ["O", 0.7722, 0.6166, 0.6599], ["O", 0.1819, 0.8695, 0.9652], ["O", 0.6918, 0.9521, 0.7643], ["O", 0.6774, 0.9683, 0.924], ["O", 0.2424, 0.6887, 0.9], ["Zr", 0.0235, 0.1004, 0.8834], ["O", 0.5327, 0.018, 0.614], ["O", 0.5603, 0.3545, 0.6556], ["Zr", 0.7211, 0.1629, 0.6967], ["Si", 0.6306, 0.2278, 0.8088], ["O", 0.1863, 0.3149, 0.6138], ["Si", 0.1388, 0.1512, 0.8149], ["Zr", 0.2806, 0.6217, 0.7153], ["O", 0.5307, 0.0197, 0.965], ["Si", 0.6835, 0.1097, 0.6334], ["O", 0.1544, 0.1114, 0.8484], ["O", 0.4444, 0.2605, 0.7436], ["O", 0.1749, 0.0774, 0.6479], ["O", 0.6173, 0.2121, 0.7744], ["O", 0.1397, 0.8547, 0.6159], ["O", 0.3581, 0.688, 0.6142], ["Si", 0.1651, 0.0082, 0.9508], ["O", 0.7339, 0.247, 0.6545], ["O", 0.4624, 0.4681, 0.9642], ["O", 0.1507, 0.3278, 0.9639], ["O", 0.0539, 0.4339, 0.9231], ["Si", 0.5951, 0.6726, 0.8175], ["O", 0.8062, 0.7927, 0.9238], ["O", 0.6718, 0.2094, 0.9223], ["Si", 0.6665, 0.8122, 0.932], ["O", 0.133, 0.6779, 0.7163], ["O", 0.0055, 0.6109, 0.8054], ["O", 0.0233, 0.2707, 0.8681]]}, "structure_after_r2scan": {"lattice_angstrom": [[9.228, 5.328, 0.0], [-9.228, 5.328, 0.0], [0.0, 0.0, 47.408]], "sites_fractional": [["Si", 0.9961, 0.4973, 0.5797], ["Si", 0.1603, 0.8357, 0.5816], ["Si", 0.0006, 0.0078, 0.5767], ["Si", 0.1714, 0.3296, 0.5796], ["Si", 0.3358, 0.6682, 0.5795], ["Si", 0.3409, 0.1703, 0.5772], ["Si", 0.5007, 0.4976, 0.5767], ["Si", 0.6711, 0.8278, 0.5783], ["Si", 0.5047, 0.0017, 0.5785], ["Si", 0.6679, 0.3353, 0.5745], ["Si", 0.8298, 0.664, 0.5759], ["Si", 0.8317, 0.1637, 0.5773], ["C", 0.1657, 0.6685, 0.5678], ["C", 0.3335, 0.9974, 0.5669], ["C", 0.1725, 0.1675, 0.5641], ["C", 0.333, 0.4999, 0.5659], ["C", 0.5039, 0.8341, 0.5659], ["C", 0.5016, 0.334, 0.5624], ["C", 0.6647, 0.6635, 0.5633], ["C", 0.831, 0.9981, 0.564], ["C", 0.6675, 0.1671, 0.564], ["C", 0.8356, 0.5007, 0.5635], ["C", 0.9983, 0.8358, 0.5656], ["C", 0.0025, 0.3317, 0.5666], ["Si", 0.1663, 0.6673, 0.5263], ["Si", 0.3328, 0.9987, 0.5258], ["Si", 0.1681, 0.1671, 0.5248], ["Si", 0.3328, 0.4997, 0.5255], ["Si", 0.501, 0.8335, 0.5255], ["Si", 0.4999, 0.3336, 0.5238], ["Si", 0.6659, 0.6661, 0.5243], ["Si", 0.8323, 0.9992, 0.5247], ["Si", 0.6666, 0.1662, 0.5245], ["Si", 0.834, 0.5002, 0.5243], ["Si", 0.0002, 0.834, 0.5253], ["Si", 0.0009, 0.3332, 0.5258], ["C", 0.1667, 0.5, 0.5118], ["C", 0.3333, 0.8333, 0.5118], ["C", 0.1667, 1.0, 0.5118], ["C", 0.3333, 0.3333, 0.5118], ["C", 0.5, 0.6667, 0.5118], ["C", 0.5, 0.1667, 0.5118], ["C", 0.6667, 0.5, 0.5118], ["C", 0.8333, 0.8333, 0.5118], ["C", 0.6667, 1.0, 0.5118], ["C", 0.8333, 0.3333, 0.5118], ["C", 0.0, 0.6667, 0.5118], ["C", 0.0, 0.1667, 0.5118], ["Si", 0.1667, 0.5, 0.4718], ["Si", 0.3333, 0.8333, 0.4718], ["Si", 0.1667, 1.0, 0.4718], ["Si", 0.3333, 0.3333, 0.4718], ["Si", 0.5, 0.6667, 0.4718], ["Si", 0.5, 0.1667, 0.4718], ["Si", 0.6667, 0.5, 0.4718], ["Si", 0.8333, 0.8333, 0.4718], ["Si", 0.6667, 1.0, 0.4718], ["Si", 0.8333, 0.3333, 0.4718], ["Si", 0.0, 0.6667, 0.4718], ["Si", 0.0, 0.1667, 0.4718], ["C", 0.1667, 0.6667, 0.4585], ["C", 0.3333, 0.0, 0.4585], ["C", 0.1667, 0.1667, 0.4585], ["C", 0.3333, 0.5, 0.4585], ["C", 0.5, 0.8333, 0.4585], ["C", 0.5, 0.3333, 0.4585], ["C", 0.6667, 0.6667, 0.4585], ["C", 0.8333, 0.0, 0.4585], ["C", 0.6667, 0.1667, 0.4585], ["C", 0.8333, 0.5, 0.4585], ["C", 0.0, 0.8333, 0.4585], ["C", 0.0, 0.3333, 0.4585], ["Si", 0.1667, 0.6667, 0.4187], ["Si", 0.3333, 0.0, 0.4187], ["Si", 0.1667, 0.1667, 0.4187], ["Si", 0.3333, 0.5, 0.4187], ["Si", 0.5, 0.8333, 0.4187], ["Si", 0.5, 0.3333, 0.4187], ["Si", 0.6667, 0.6667, 0.4187], ["Si", 0.8333, 0.0, 0.4187], ["Si", 0.6667, 0.1667, 0.4187], ["Si", 0.8333, 0.5, 0.4187], ["Si", 0.0, 0.8333, 0.4187], ["Si", 0.0, 0.3333, 0.4187], ["C", 1.0, 0.5, 0.4056], ["C", 0.1667, 0.8333, 0.4056], ["C", 0.0, 0.0, 0.4056], ["C", 0.1667, 0.3333, 0.4056], ["C", 0.3333, 0.6667, 0.4056], ["C", 0.3333, 0.1667, 0.4056], ["C", 0.5, 0.5, 0.4056], ["C", 0.6667, 0.8333, 0.4056], ["C", 0.5, 1.0, 0.4056], ["C", 0.6667, 0.3333, 0.4056], ["C", 0.8333, 0.6667, 0.4056], ["C", 0.8333, 0.1667, 0.4056], ["Si", 1.0, 0.5, 0.3656], ["Si", 0.1667, 0.8333, 0.3656], ["Si", 0.0, 0.0, 0.3656], ["Si", 0.1667, 0.3333, 0.3656], ["Si", 0.3333, 0.6667, 0.3656], ["Si", 0.3333, 0.1667, 0.3656], ["Si", 0.5, 0.5, 0.3656], ["Si", 0.6667, 0.8333, 0.3656], ["Si", 0.5, 1.0, 0.3656], ["Si", 0.6667, 0.3333, 0.3656], ["Si", 0.8333, 0.6667, 0.3656], ["Si", 0.8333, 0.1667, 0.3656], ["C", 0.1667, 0.6667, 0.3523], ["C", 0.3333, 0.0, 0.3523], ["C", 0.1667, 0.1667, 0.3523], ["C", 0.3333, 0.5, 0.3523], ["C", 0.5, 0.8333, 0.3523], ["C", 0.5, 0.3333, 0.3523], ["C", 0.6667, 0.6667, 0.3523], ["C", 0.8333, 0.0, 0.3523], ["C", 0.6667, 0.1667, 0.3523], ["C", 0.8333, 0.5, 0.3523], ["C", 0.0, 0.8333, 0.3523], ["C", 0.0, 0.3333, 0.3523], ["H", 0.1667, 0.6667, 0.3297], ["H", 0.3333, 0.0, 0.3297], ["H", 0.1667, 0.1667, 0.3297], ["H", 0.3333, 0.5, 0.3297], ["H", 0.5, 0.8333, 0.3297], ["H", 0.5, 0.3333, 0.3297], ["H", 0.6667, 0.6667, 0.3297], ["H", 0.8333, 0.0, 0.3297], ["H", 0.6667, 0.1667, 0.3297], ["H", 0.8333, 0.5, 0.3297], ["H", 0.0, 0.8333, 0.3297], ["H", 0.0, 0.3333, 0.3297], ["Si", 0.998, 0.503, 0.0015], ["Si", 0.1681, 0.8374, 0.001], ["Si", 0.9997, 0.9971, 0.0009], ["Si", 0.1632, 0.3335, 0.0001], ["Si", 0.329, 0.6687, 0.999], ["Si", 0.331, 0.1655, 0.0015], ["Si", 0.4923, 0.4944, 0.9983], ["Si", 0.6627, 0.8264, 1.0], ["Si", 0.5062, 0.0022, 0.999], ["Si", 0.6648, 0.334, 0.0001], ["Si", 0.8312, 0.6634, 0.001], ["Si", 0.8376, 0.1733, 0.9994], ["C", 0.1659, 0.6704, 0.0138], ["C", 0.3373, 0.0015, 0.013], ["C", 0.1647, 0.1674, 0.0137], ["C", 0.3301, 0.501, 0.0122], ["C", 0.4992, 0.8329, 0.0125], ["C", 0.4973, 0.3319, 0.0131], ["C", 0.6624, 0.6612, 0.013], ["C", 0.8318, 0.9996, 0.0114], ["C", 0.6692, 0.1688, 0.0127], ["C", 0.83, 0.4981, 0.0142], ["C", 0.9989, 0.8317, 0.014], ["C", 0.0009, 0.336, 0.0139], ["Si", 0.1667, 0.6677, 0.0533], ["Si", 0.3346, 0.0001, 0.0531], ["Si", 0.1663, 0.1672, 0.0533], ["Si", 0.3327, 0.5003, 0.0525], ["Si", 0.4995, 0.833, 0.0526], ["Si", 0.4995, 0.3333, 0.053], ["Si", 0.6651, 0.6648, 0.0528], ["Si", 0.8329, 0.9999, 0.0525], ["Si", 0.6673, 0.1671, 0.0528], ["Si", 0.8324, 0.4993, 0.0534], ["Si", 0.9998, 0.8326, 0.0534], ["Si", 0.0003, 0.3338, 0.0533], ["C", 0.1667, 0.5, 0.0663], ["C", 0.3333, 0.8333, 0.0663], ["C", 0.1667, 1.0, 0.0663], ["C", 0.3333, 0.3333, 0.0663], ["C", 0.5, 0.6667, 0.0663], ["C", 0.5, 0.1667, 0.0663], ["C", 0.6667, 0.5, 0.0663], ["C", 0.8333, 0.8333, 0.0663], ["C", 0.6667, 1.0, 0.0663], ["C", 0.8333, 0.3333, 0.0663], ["C", 0.0, 0.6667, 0.0663], ["C", 0.0, 0.1667, 0.0663], ["Si", 0.1667, 0.5, 0.1062], ["Si", 0.3333, 0.8333, 0.1062], ["Si", 0.1667, 1.0, 0.1062], ["Si", 0.3333, 0.3333, 0.1062], ["Si", 0.5, 0.6667, 0.1062], ["Si", 0.5, 0.1667, 0.1062], ["Si", 0.6667, 0.5, 0.1062], ["Si", 0.8333, 0.8333, 0.1062], ["Si", 0.6667, 1.0, 0.1062], ["Si", 0.8333, 0.3333, 0.1062], ["Si", 0.0, 0.6667, 0.1062], ["Si", 0.0, 0.1667, 0.1062], ["C", 0.1667, 0.6667, 0.1195], ["C", 0.3333, 0.0, 0.1195], ["C", 0.1667, 0.1667, 0.1195], ["C", 0.3333, 0.5, 0.1195], ["C", 0.5, 0.8333, 0.1195], ["C", 0.5, 0.3333, 0.1195], ["C", 0.6667, 0.6667, 0.1195], ["C", 0.8333, 0.0, 0.1195], ["C", 0.6667, 0.1667, 0.1195], ["C", 0.8333, 0.5, 0.1195], ["C", 0.0, 0.8333, 0.1195], ["C", 0.0, 0.3333, 0.1195], ["Si", 0.1667, 0.6667, 0.1593], ["Si", 0.3333, 0.0, 0.1593], ["Si", 0.1667, 0.1667, 0.1593], ["Si", 0.3333, 0.5, 0.1593], ["Si", 0.5, 0.8333, 0.1593], ["Si", 0.5, 0.3333, 0.1593], ["Si", 0.6667, 0.6667, 0.1593], ["Si", 0.8333, 0.0, 0.1593], ["Si", 0.6667, 0.1667, 0.1593], ["Si", 0.8333, 0.5, 0.1593], ["Si", 0.0, 0.8333, 0.1593], ["Si", 0.0, 0.3333, 0.1593], ["C", 1.0, 0.5, 0.1725], ["C", 0.1667, 0.8333, 0.1725], ["C", 0.0, 0.0, 0.1725], ["C", 0.1667, 0.3333, 0.1725], ["C", 0.3333, 0.6667, 0.1725], ["C", 0.3333, 0.1667, 0.1725], ["C", 0.5, 0.5, 0.1725], ["C", 0.6667, 0.8333, 0.1725], ["C", 0.5, 1.0, 0.1725], ["C", 0.6667, 0.3333, 0.1725], ["C", 0.8333, 0.6667, 0.1725], ["C", 0.8333, 0.1667, 0.1725], ["Si", 1.0, 0.5, 0.2124], ["Si", 0.1667, 0.8333, 0.2124], ["Si", 0.0, 0.0, 0.2124], ["Si", 0.1667, 0.3333, 0.2124], ["Si", 0.3333, 0.6667, 0.2124], ["Si", 0.3333, 0.1667, 0.2124], ["Si", 0.5, 0.5, 0.2124], ["Si", 0.6667, 0.8333, 0.2124], ["Si", 0.5, 1.0, 0.2124], ["Si", 0.6667, 0.3333, 0.2124], ["Si", 0.8333, 0.6667, 0.2124], ["Si", 0.8333, 0.1667, 0.2124], ["C", 0.1667, 0.6667, 0.2257], ["C", 0.3333, 0.0, 0.2257], ["C", 0.1667, 0.1667, 0.2257], ["C", 0.3333, 0.5, 0.2257], ["C", 0.5, 0.8333, 0.2257], ["C", 0.5, 0.3333, 0.2257], ["C", 0.6667, 0.6667, 0.2257], ["C", 0.8333, 0.0, 0.2257], ["C", 0.6667, 0.1667, 0.2257], ["C", 0.8333, 0.5, 0.2257], ["C", 0.0, 0.8333, 0.2257], ["C", 0.0, 0.3333, 0.2257], ["H", 0.1667, 0.6667, 0.2483], ["H", 0.3333, 0.0, 0.2483], ["H", 0.1667, 0.1667, 0.2483], ["H", 0.3333, 0.5, 0.2483], ["H", 0.5, 0.8333, 0.2483], ["H", 0.5, 0.3333, 0.2483], ["H", 0.6667, 0.6667, 0.2483], ["H", 0.8333, 0.0, 0.2483], ["H", 0.6667, 0.1667, 0.2483], ["H", 0.8333, 0.5, 0.2483], ["H", 0.0, 0.8333, 0.2483], ["H", 0.0, 0.3333, 0.2483], ["Zr", 0.3236, 0.2882, 0.7287], ["O", 0.5494, 0.6915, 0.9123], ["O", 0.4672, 0.8224, 0.868], ["O", 0.5067, 0.4794, 0.6113], ["Si", 0.6018, 0.2544, 0.7498], ["Zr", 0.756, 0.9477, 0.802], ["O", 0.2488, 0.7754, 0.8154], ["O", 0.3081, 0.6737, 0.9651], ["Zr", 0.8172, 0.5096, 0.7935], ["O", 0.3747, 0.1969, 0.6113], ["O", 0.9894, 0.1495, 0.9226], ["O", 0.7005, 0.4233, 0.7593], ["O", 0.4843, 0.4537, 0.7097], ["O", 0.716, 0.3427, 0.8175], ["Si", 0.3462, 0.8263, 0.8877], ["O", 0.2094, 0.041, 0.8019], ["O", 0.9663, 0.5109, 0.6752], ["O", 0.9053, 0.1606, 0.7067], ["O", 0.9982, 0.0475, 0.6096], ["Si", 0.6474, 0.3351, 0.932], ["O", 0.1466, 0.534, 0.8468], ["O", 0.0175, 0.7205, 0.9238], ["O", 0.8754, 0.6419, 0.7104], ["O", 0.4312, 0.6882, 0.74], ["O", 0.4744, 0.4913, 0.8024], ["O", 0.6759, 0.2408, 0.7209], ["O", 0.6862, 0.761, 0.7166], ["Si", 0.7678, 0.7218, 0.6366], ["O", 0.9186, 0.8633, 0.6458], ["Si", 0.5754, 0.0266, 0.9318], ["Zr", 0.1434, 0.6426, 0.9392], ["O", 0.4221, 0.929, 0.9156], ["O", 0.6423, 0.9704, 0.6568], ["O", 0.6496, 0.7983, 0.9663], ["Zr", 0.2778, 0.9559, 0.8321], ["O", 0.2091, 0.2869, 0.8163], ["O", 0.8119, 0.1509, 0.6118], ["Si", 0.9995, 0.2702, 0.9433], ["O", 0.2746, 0.3605, 0.7627], ["O", 0.7584, 0.6448, 0.809], ["O", 0.585, 0.9396, 0.716], ["O", 0.6562, 0.3356, 0.9661], ["O", 0.8321, 0.6576, 0.9672], ["O", 0.628, 0.6859, 0.6582], ["Si", 0.0664, 0.2195, 0.6945], ["Si", 0.5124, 0.3401, 0.6253], ["O", 0.285, 0.3961, 0.9009], ["O", 0.9631, 0.0374, 0.8076], ["Si", 0.105, 0.1611, 0.6335], ["O", 0.2529, 0.8851, 0.8722], ["O", 0.7613, 0.4983, 0.9213], ["O", 0.4934, 0.3024, 0.9198], ["O", 0.655, 0.3373, 0.6093], ["O", 0.3691, 0.6829, 0.6767], ["O", 0.7224, 0.0954, 0.8171], ["Si", 0.3026, 0.4195, 0.7946], ["O", 0.0202, 0.9896, 0.9667], ["Zr", 0.496, 0.759, 0.645], ["Zr", 0.6783, 0.5989, 0.6964], ["Zr", 0.337, 0.3235, 0.9339], ["O", 0.2604, 0.5443, 0.7975], ["Zr", 0.6125, 0.759, 0.8721], ["O", 0.9987, 0.5133, 0.9677], ["O", 0.0443, 0.2088, 0.6601], ["O", 0.4821, 0.0949, 0.828], ["O", 0.179, 0.0626, 0.9198], ["O", 0.6815, 0.8051, 0.6129], ["O", 0.6141, 0.7693, 0.8235], ["O", 0.5818, 0.5723, 0.8553], ["O", 0.9659, 0.4852, 0.6133], ["Zr", 0.8236, 0.4485, 0.6444], ["Si", 0.0154, 0.6601, 0.6936], ["O", 0.8191, 0.9144, 0.8725], ["Zr", 0.1391, 0.4311, 0.8822], ["Si", 0.5966, 0.8182, 0.7349], ["Si", 0.1677, 0.6006, 0.8151], ["O", 0.8093, 0.6471, 0.6099], ["O", 0.1761, 0.3859, 0.7053], ["Si", 0.085, 0.8922, 0.6457], ["O", 0.8621, 0.201, 0.9651], ["O", 0.0986, 0.8017, 0.6717], ["Si", 0.8538, 0.6637, 0.9334], ["O", 0.1494, 0.14, 0.7068], ["O", 0.305, 0.1471, 0.9664], ["O", 0.7954, 0.6086, 0.6586], ["O", 0.1776, 0.8624, 0.9651], ["O", 0.6839, 0.8899, 0.7638], ["O", 0.6828, 0.9628, 0.925], ["O", 0.2388, 0.661, 0.9006], ["Zr", 0.0132, 0.0614, 0.8859], ["O", 0.5289, 0.0141, 0.6137], ["O", 0.5654, 0.3617, 0.6566], ["Zr", 0.7124, 0.1176, 0.6965], ["Si", 0.6281, 0.1715, 0.8099], ["O", 0.1852, 0.3105, 0.614], ["Si", 0.128, 0.111, 0.8186], ["Zr", 0.2727, 0.6, 0.7125], ["O", 0.5264, 0.0116, 0.9648], ["Si", 0.6772, 0.0947, 0.6332], ["O", 0.1369, 0.0588, 0.8512], ["O", 0.4351, 0.2031, 0.7433], ["O", 0.1759, 0.0695, 0.6477], ["O", 0.6052, 0.1551, 0.7756], ["O", 0.1391, 0.8479, 0.616], ["O", 0.3549, 0.6774, 0.6135], ["Si", 0.1623, 0.0011, 0.9511], ["O", 0.7232, 0.2256, 0.6559], ["O", 0.4614, 0.4654, 0.9645], ["O", 0.148, 0.3212, 0.9642], ["O", 0.0412, 0.4144, 0.9232], ["Si", 0.6028, 0.6085, 0.822], ["O", 0.8115, 0.787, 0.9244], ["O", 0.6632, 0.1967, 0.9221], ["Si", 0.6719, 0.8076, 0.9329], ["O", 0.139, 0.6739, 0.7155], ["O", 0.0154, 0.5485, 0.7987], ["O", 0.0229, 0.233, 0.8689]]}, "definitions": "The barrier for holes is the channel's valence edge less the insulator's, and that for electrons is the insulator's conduction edge less the channel's. By our own rule, the glass's valence edge passes over one filled level for every 20 anions, which in oxides usually puts it 0.2 to 0.7 eV under the highest, and with nitrogen can put it further. Its conduction edge passes over up to as many empty levels that are spread over fewer than ten atoms.", "run_times": ["r²SCAN and HSE06 on the channel's crystal (8 atoms): 8 s on 16 vCPUs (Intel Xeon).", "melt, quench and vibrations of the glass with PET-MAD, 6 runs (105 atoms): 914 to 1,838 s each on 4 vCPUs (AMD EPYC, Intel Xeon).", "r²SCAN relaxation of the glass in the DFT code, 6 runs (105 atoms): 167 to 313 s each on 16 vCPUs (AMD EPYC).", "levels of the glass in the DFT code, once with HSE06 and twice with dielectric-dependent PBE0, 6 runs (105 atoms): 193 to 270 s each on 16 vCPUs (AMD EPYC).", "melt and quench of the insulator on the channel with PET-MAD, 10 runs (285 atoms): 733 to 1,445 s each on 16 vCPUs (AMD EPYC, Intel Xeon).", "r²SCAN relaxation of the stack in the DFT code, 10 runs (381 atoms): 179 to 457 s each on 16 vCPUs (AMD EPYC, Intel Xeon)."]}